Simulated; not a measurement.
{"formula": "Li4Gd3Pb4", "space_group": "Immm", "property": "Mössbauer parameters", "of": {"nucleus": "155Gd"}, "method": {"name": "r²SCAN", "program": "dft", "known_error": "In our tests its isomer shifts missed 17 measured ones by 0.02 mm/s on average, of a range of 0.7."}, "notes": ["The parameters are for atoms at rest. Velocities are for the γ ray of 86.5 keV. The coupling is eQVzz, for the ground level's tabulated quadrupole moment Q of +1270 mb (Stone, IAEA, INDC(NDS)-0833, 2021). A site's number counts its element's sites in the structure's order.", "The isomer shift is against a source in SmPd₃, from the density at the nucleus by a straight line that is fitted to the measured shifts of 17 sites. Thirteen of those sites are in closely related silicides, and none is in an oxide. In our tests on three metals, Vzz was 0.4 to 1.6 times the measured one.", "Spin–orbit coupling is left out, which can move the gradients at and beside Gd and Pb. In our tests it moved some heavy elements' by next to nothing, and Bi's in Bi₂Se₃ by over half.", "The gradients are those of the magnetic state, whose order, uneven filling of the orbitals or slight distortion can give a site a gradient or an asymmetry that the structure's symmetry forbids.", "The remaining notes are on the crystal's structure and ground state.", "r²SCAN can choose the wrong magnetic order in a metal."], "structure": {"cell": {"a": 4.669, "b": 7.257, "c": 15.338}, "sites": [["Li", "8l", 0, 0.3096, 0.3259], ["Gd", "2a", 0, 0, 0], ["Gd", "4j", 0.5, 0, 0.3728], ["Pb", "4h", 0, 0.2055, 0.5], ["Pb", "4i", 0, 0, 0.2144]], "relaxed_in": "r²SCAN", "starting_structure": "a guess, made by putting other elements into another crystal's structure, and relaxing or resizing it with learned potentials"}, "values": {"sites": {"Gd1": {"isomer_shift_mm_per_s": 0.52, "quadrupole_coupling_mm_per_s": 2.99, "Vzz_1e21_V_per_m2": 6.8, "asymmetry": 0.17, "Vzz_axis": "along a"}, "Gd2": {"isomer_shift_mm_per_s": 0.54, "quadrupole_coupling_mm_per_s": 3.15, "Vzz_1e21_V_per_m2": 7.17, "asymmetry": 0.36, "Vzz_axis": "along b"}}, "mean_isomer_shift_mm_per_s": 0.54}, "ground_state": {"method": "r²SCAN", "program": "dft", "energy_above_hull_meV_per_atom": 0, "magnetic_order": "antiferromagnetic"}, "notes_on_the_results": {"notes": ["No hyperfine field is given, since in our tests at Eu and Gd its contact part was 3 to 8 times the whole measured field."]}, "run_times": {"this_property": ["r²SCAN single point with electric field gradients, 2 runs (22 atoms, spin-polarised): 66 s (210 k-points) and 2.0 min (360 k-points) on 16 vCPUs (Intel Xeon)."]}}